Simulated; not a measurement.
{"formula": "NiTi3S6", "space_group": "P-31c", "property": "orbital make-up of the electronic states", "method": {"name": "r²SCAN, with Löwdin's projections of the states", "program": "our DFT code", "known_error": "In our tests on 61 crystals, our DFT code and VASP agreed within 0.05 eV on a centre and 1 point on a share nine times in ten, but another choice of orbitals often changes a share by 10 to 60% of itself, and typically moves a centre by 0.1 eV, or by 0.3 for an early metal's d and 0.7 for a metal's p."}, "notes": ["Our DFT code projects the states on free atoms' orbitals, made orthogonal by Löwdin's method, and our own script averages over energy, so counts and shares are approximate.", "A shell's centre is the mean energy of the middle 80% of its filled states, over all its element's atoms, and its marks are the means around their 10% and 90% points. Its count includes its share of the bonds, so a formally empty shell has one too.", "Energies are from the Fermi level, and states are counted down to −12 eV, or −17 for Ti 3d and S 3p. A shell may have gaps between its marks, so its centre is a mean and needn't be a level. Weight in a distant band can pull a mark far out, and the centre too.", "Densities of states are of both spins, and are converged to about 5%, except beside narrow peaks and in dips. Those at the Fermi level are averaged over about 0.1 eV, so beside a steep edge they take in its tail.", "The rest of the states lies in shells that aren't named, such as most elements' outer s, or in no orbital, as between the atoms. Most metals' empty p shells aren't projected on, so their neighbours' counts and shares take in part of that weight.", "The remaining notes are on the crystal's structure and ground state.", "Without a U, r²SCAN can turn an insulating sulfide or selenide with moments into a metal, as r²SCAN did GaV₄S₈ in our tests, though most such metals had no gap in HSE06 either.", "r²SCAN can give a metal moments that are too large, or that the real one lacks, and can choose the wrong order."], "structure": {"cell": {"a": 5.899, "c": 11.382}, "sites": [["Ni", "2c", "1/3", "2/3", 0.25], ["Ti", "2b", 0, 0, 0], ["Ti", "4f", "1/3", "2/3", 0.5069], ["S", "12i", 0.0063, 0.337, 0.1262]], "relaxed_in": "r²SCAN", "starting_structure": "a calculated one from the Materials Project"}, "values": {"filled_shells": {"Ni 3d": {"electrons_per_atom": 8.6, "centre_eV": -2.47, "lower_mark_eV": -4.8, "upper_mark_eV": -1.0}, "Ti 3d": {"electrons_per_atom": 2.7, "centre_eV": -3.43, "lower_mark_eV": null, "upper_mark_eV": -0.5}, "S 3p": {"electrons_per_atom": 4.6, "centre_eV": -4.0, "lower_mark_eV": -6.0, "upper_mark_eV": -1.9}}, "states_at_the_fermi_level_per_eV_per_atom": 0.42, "mean_states_per_eV_per_atom_in_ranges_from_the_fermi_level": {"−1.5 to 0 eV": 0.35, "−0.3 to 0 eV": 0.36, "0 to 0.3 eV": 0.44, "0 to 1.5 eV": 0.82}, "shares_at_the_fermi_level_percent": {"Ti 3d": 62, "Ni 3d": 18, "S 3p": 15, "the rest": 5}, "states_at_the_fermi_level_per_eV_per_atom_of_its_element": {"Ni 3d": 0.77, "Ti 3d": 0.86, "S 3p": 0.1}}, "ground_state": {"method": "r²SCAN", "program": "our DFT code", "energy_above_hull_meV_per_atom": 0, "magnetic_order": "ferrimagnetic"}, "notes_on_the_results": {"notes": ["Part of Ti 3d lies far down, among the s bands, which pull its lower mark down to −8.4 eV, so that isn't given as a value.", "Within 1.5 eV of the Fermi level the density of states, per eV and atom and averaged over about 0.1 eV, is highest (1.32) at the upper end of that range. Within 1.5 eV of the Fermi level it is lowest (0.19) at −0.85 eV."]}, "run_times": {"this_property": ["Our DFT code, r²SCAN single point with density of states (20 atoms, 147 k-points, 1,014-point k-mesh for the density of states, spin-polarised): 56 s on 16 vCPUs (AMD EPYC)."]}}